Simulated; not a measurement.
{"material": "amorphous Pr₀.₆Ti₀.₄O₁.₀₃N₀.₄₄ on GaN", "family": "amorphous insulators on GaN and silicon carbide", "design": {"channel": "GaN", "host": "Pr", "guest": "Ti", "share": 0.4, "nitrogen": 0.3}, "what": "one cell of amorphous Pr₀.₆Ti₀.₄O₁.₀₃N₀.₄₄", "formula": "Pr24Ti16N18O41", "method": "Quenched from the melt with the learned potential PET-MAD, which also gave the vibrations, and relaxed with its cell in r²SCAN (our DFT code). The gap with vibrations is from one snapshot, so its difference from the gap at rest is noisy. A gap is at Γ. It passes over one filled level for every 20 anions, and up to as many empty ones that are spread over fewer than ten atoms. The optical permittivity is from r²SCAN in VASP.", "check_against_measurements": {"summary": "Barriers for holes were compared with 18 photoemission values from three groups, mostly of simple oxides on GaN. A change of insulator within one group's values was 0.63 eV off, against 1.03 eV for predicting no change, but among the metal oxides alone it was hardly better than predicting no change. Barriers for electrons failed the same check (1.6 eV off, no better than no change), and oxynitrides, the interface's own dipole and the other properties are unchecked.", "properties": {"barrier for holes": {"bar": "missed, with an error in a change of 0.63 eV, where 0.5 was allowed and predicting no change gives 1.03", "least_change_taken_as_resolved": "0.65 eV"}}, "failed": {"barrier for electrons": "an error in a change of 1.63 eV, against a bar of 0.50 and 1.60 for predicting no change"}}, "known_limit": "Against 12 measured cases on GaN and SiC, ten of this method's conduction edges were within about 0.8 eV, as often high as low. MgO's was about 3 eV too low, and that of an oxide of Al and Ti 1.5 eV too high. So a change in the barrier for electrons between insulators was no better than predicting none. Where our DFT code holds a lanthanide's 4f shell in the core, it uses pslibrary's PAW files with an added f projector. That projector was set by agreement with VASP, so a repeat in VASP isn't wholly independent.", "caveats": ["The learned potential treated Pr as La. DFT has Pr with its 4f shell in the core, so the edges leave out any 4f levels.", "By our own rule, a cell is partly crystallised if its cations' strongest Bragg peak is over half a perfect crystal's. Glassy ones have 0.15 to 0.4 of it, and some lie between.", "The hybrid's gaps of these glasses can miss those of real films by about 2 eV either way. Silica's is 9.9 eV against a measured 8.9 (Afanas'ev and Stesmans, 2000), and MgO's barriers on GaN are 2.3 eV for holes and 0.1 for electrons, against a measured 1.2 and 2.8 (Supardan and colleagues, 2019)."], "quench_ps": 14.1, "partly_crystallised": false, "density_g_cm3": 5.351, "optical_permittivity_zz": 5.011, "gap_ev": {"r2scan": 2.688, "hse06": 3.487, "dielectric_dependent_pbe0": 3.852, "dielectric_dependent_pbe0_with_vibrations": 3.67}, "cations": {"Pr": {"anions_around": 6.333, "median_bond_angstrom": 2.469}, "Ti": {"anions_around": 4.5, "median_bond_angstrom": 1.878}}, "largest_force_left_ev_angstrom": 0.037, "structure_from_learned_potential": {"lattice_angstrom": [[11.735, 0.0, 0.0], [0.0, 11.735, 0.0], [0.0, 0.0, 11.735]], "sites_fractional": [["O", 0.8597, 0.3762, 0.1278], ["Pr", 0.5197, 0.7102, 0.1834], ["Pr", 0.3759, 0.4492, 0.0017], ["Pr", 0.8188, 0.7467, 0.2823], ["O", 0.4043, 0.6455, 0.0036], ["N", 0.0941, 0.0274, 0.8483], ["O", 0.576, 0.745, 0.3694], ["Pr", 0.021, 0.5214, 0.1034], ["Pr", 0.9099, 0.9937, 0.481], ["Ti", 0.2792, 0.7412, 0.0271], ["O", 0.9365, 0.6376, 0.9651], ["N", 0.3078, 0.6306, 0.6474], ["Pr", 0.1306, 0.7678, 0.277], ["Ti", 0.2322, 0.7453, 0.7333], ["O", 0.2097, 0.519, 0.8709], ["O", 0.6611, 0.5116, 0.5974], ["O", 0.6092, 0.6064, 0.9005], ["O", 0.0856, 0.6979, 0.7608], ["Pr", 0.431, 0.352, 0.2991], ["N", 0.2199, 0.8748, 0.6401], ["Ti", 0.6746, 0.902, 0.0253], ["Pr", 0.9466, 0.2796, 0.2789], ["O", 0.5561, 0.3544, 0.9752], ["O", 0.3329, 0.7783, 0.8519], ["N", 0.245, 0.9479, 0.3775], ["Ti", 0.0172, 0.0369, 0.1741], ["O", 0.0019, 0.3225, 0.8678], ["Ti", 0.0801, 0.969, 0.6931], ["O", 0.5104, 0.086, 0.1612], ["Pr", 0.6339, 0.4318, 0.7892], ["N", 0.6063, 0.2563, 0.5671], ["O", 0.1894, 0.6424, 0.1021], ["Ti", 0.7984, 0.4866, 0.5226], ["O", 0.7326, 0.2425, 0.7897], ["O", 0.4438, 0.8859, 0.5346], ["N", 0.687, 0.897, 0.1803], ["N", 0.344, 0.2639, 0.1405], ["Pr", 0.1837, 0.1332, 0.4615], ["O", 0.6747, 0.0554, 0.9869], ["O", 0.3305, 0.8267, 0.1456], ["N", 0.7587, 0.8506, 0.5135], ["Ti", 0.2035, 0.242, 0.0816], ["Pr", 0.4055, 0.2893, 0.5988], ["O", 0.6254, 0.2932, 0.2864], ["Ti", 0.275, 0.5822, 0.4925], ["N", 0.3037, 0.7093, 0.4114], ["Pr", 0.3404, 0.0265, 0.2169], ["O", 0.9872, 0.8852, 0.171], ["O", 0.5396, 0.8316, 0.9852], ["Pr", 0.7343, 0.8549, 0.7151], ["O", 0.7888, 0.4668, 0.9132], ["N", 0.5427, 0.7706, 0.7323], ["Ti", 0.777, 0.6397, 0.9061], ["N", 0.1892, 0.399, 0.6463], ["O", 0.8087, 0.3591, 0.4266], ["N", 0.7474, 0.1115, 0.3989], ["O", 0.9914, 0.8178, 0.4136], ["N", 0.9453, 0.8875, 0.691], ["N", 0.9377, 0.4774, 0.6065], ["Pr", 0.612, 0.941, 0.4371], ["N", 0.822, 0.6585, 0.7644], ["N", 0.0504, 0.0935, 0.6056], ["O", 0.0777, 0.3165, 0.4299], ["O", 0.7764, 0.8127, 0.9371], ["O", 0.5001, 0.1747, 0.7661], ["Pr", 0.4142, 0.9759, 0.7205], ["Pr", 0.988, 0.5103, 0.8044], ["Pr", 0.7045, 0.1014, 0.1942], ["Ti", 0.2979, 0.8529, 0.4874], ["N", 0.9034, 0.13, 0.1232], ["Pr", 0.533, 0.6673, 0.5418], ["Ti", 0.5002, 0.7258, 0.8725], ["O", 0.1615, 0.8461, 0.982], ["Pr", 0.8546, 0.248, 0.956], ["O", 0.296, 0.1357, 0.6495], ["Pr", 0.6762, 0.4519, 0.1168], ["O", 0.4848, 0.5027, 0.174], ["Pr", 0.4832, 0.1652, 0.9788], ["Ti", 0.6367, 0.1649, 0.6925], ["O", 0.1042, 0.3405, 0.1551], ["Pr", 0.9795, 0.8255, 0.9014], ["N", 0.1683, 0.0775, 0.1009], ["O", 0.9811, 0.6365, 0.2408], ["O", 0.6211, 0.0133, 0.6533], ["O", 0.82, 0.6118, 0.443], ["O", 0.1168, 0.5663, 0.4675], ["O", 0.4176, 0.4326, 0.7736], ["Ti", 0.0738, 0.4293, 0.5337], ["O", 0.3473, 0.0263, 0.9149], ["O", 0.0244, 0.0915, 0.325], ["O", 0.3915, 0.4788, 0.467], ["Pr", 0.9579, 0.7097, 0.5729], ["Ti", 0.2799, 0.4962, 0.7386], ["Pr", 0.1439, 0.2205, 0.7696], ["O", 0.3633, 0.2121, 0.4187], ["Ti", 0.1997, 0.9982, 0.9589], ["O", 0.7053, 0.6356, 0.1544], ["O", 0.2517, 0.2727, 0.9343], ["Ti", 0.6902, 0.2527, 0.4284]]}, "structure_after_r2scan": {"lattice_angstrom": [[12.183, 0.354, 0.135], [0.354, 11.753, -0.363], [0.135, -0.363, 10.981]], "sites_fractional": [["O", 0.8594, 0.4124, 0.1513], ["Pr", 0.4814, 0.6937, 0.2074], ["Pr", 0.3664, 0.4441, 0.009], ["Pr", 0.779, 0.7252, 0.2924], ["O", 0.3976, 0.6435, 0.0102], ["N", 0.1273, 0.0275, 0.8514], ["O", 0.5897, 0.7436, 0.3819], ["Pr", 0.0136, 0.5358, 0.1319], ["Pr", 0.8986, 0.0069, 0.5024], ["Ti", 0.2616, 0.7218, 0.9992], ["O", 0.9273, 0.6188, 0.962], ["N", 0.3236, 0.6238, 0.6359], ["Pr", 0.1236, 0.8083, 0.2583], ["Ti", 0.2246, 0.7413, 0.7315], ["O", 0.2253, 0.572, 0.8655], ["O", 0.6499, 0.5158, 0.6013], ["O", 0.6038, 0.613, 0.8707], ["O", 0.0858, 0.6875, 0.7107], ["Pr", 0.4487, 0.3173, 0.2894], ["N", 0.2263, 0.8651, 0.6329], ["Ti", 0.6659, 0.8792, 0.0448], ["Pr", 0.9358, 0.2928, 0.3007], ["O", 0.5434, 0.3497, 0.9838], ["O", 0.3513, 0.778, 0.8399], ["N", 0.2629, 0.9367, 0.3579], ["Ti", 0.0146, 0.0603, 0.159], ["O", 0.9884, 0.3347, 0.8473], ["Ti", 0.0786, 0.958, 0.6998], ["O", 0.5194, 0.1252, 0.1861], ["Pr", 0.6108, 0.4208, 0.7824], ["N", 0.5924, 0.2574, 0.5807], ["O", 0.1737, 0.649, 0.1049], ["Ti", 0.8059, 0.5065, 0.5657], ["O", 0.7074, 0.2349, 0.8138], ["O", 0.4471, 0.8969, 0.5298], ["N", 0.6995, 0.9055, 0.2065], ["N", 0.338, 0.2682, 0.1265], ["Pr", 0.1723, 0.1094, 0.4577], ["O", 0.6592, 0.0224, 0.9891], ["O", 0.2722, 0.8545, 0.099], ["N", 0.7858, 0.8374, 0.4937], ["Ti", 0.1929, 0.2606, 0.0893], ["Pr", 0.3928, 0.2636, 0.5921], ["O", 0.6485, 0.3087, 0.2897], ["Ti", 0.2979, 0.5741, 0.4682], ["N", 0.3496, 0.6975, 0.392], ["Pr", 0.3484, 0.0464, 0.2074], ["O", 0.0183, 0.9073, 0.1065], ["O", 0.5271, 0.8243, 0.0306], ["Pr", 0.7486, 0.847, 0.7136], ["O", 0.7557, 0.4613, 0.925], ["N", 0.5515, 0.8084, 0.7454], ["Ti", 0.7736, 0.6177, 0.8901], ["N", 0.192, 0.4004, 0.6583], ["O", 0.8122, 0.3544, 0.479], ["N", 0.7515, 0.1234, 0.401], ["O", 0.0378, 0.8634, 0.4449], ["N", 0.9417, 0.8906, 0.7217], ["N", 0.9718, 0.4828, 0.5813], ["Pr", 0.6275, 0.9414, 0.4364], ["N", 0.8206, 0.6155, 0.7328], ["N", 0.0458, 0.0872, 0.622], ["O", 0.0909, 0.2963, 0.4276], ["O", 0.767, 0.7881, 0.9355], ["O", 0.4971, 0.1286, 0.7583], ["Pr", 0.3865, 0.9619, 0.7353], ["Pr", 0.0201, 0.516, 0.7867], ["Pr", 0.7149, 0.1074, 0.1909], ["Ti", 0.3152, 0.8469, 0.4737], ["N", 0.9003, 0.1569, 0.1159], ["Pr", 0.5306, 0.677, 0.5609], ["Ti", 0.5028, 0.74, 0.8805], ["O", 0.161, 0.8097, 0.9019], ["Pr", 0.8526, 0.2823, 0.9532], ["O", 0.2838, 0.1273, 0.6469], ["Pr", 0.6628, 0.4511, 0.1267], ["O", 0.4709, 0.4954, 0.1927], ["Pr", 0.498, 0.1583, 0.9777], ["Ti", 0.6344, 0.1543, 0.6968], ["O", 0.0932, 0.3575, 0.1803], ["Pr", 0.9706, 0.8119, 0.9152], ["N", 0.1644, 0.097, 0.1101], ["O", 0.9737, 0.6777, 0.276], ["O", 0.6999, 0.0227, 0.6339], ["O", 0.8157, 0.5964, 0.4484], ["O", 0.1493, 0.561, 0.441], ["O", 0.4135, 0.4136, 0.7761], ["Ti", 0.1047, 0.4285, 0.517], ["O", 0.347, 0.0291, 0.9549], ["O", 0.0096, 0.0862, 0.3257], ["O", 0.3789, 0.4373, 0.461], ["Pr", 0.974, 0.7059, 0.5278], ["Ti", 0.291, 0.499, 0.7315], ["Pr", 0.1367, 0.2158, 0.7721], ["O", 0.3515, 0.1808, 0.3955], ["Ti", 0.2061, 0.9777, 0.9786], ["O", 0.6659, 0.6379, 0.1504], ["O", 0.2099, 0.324, 0.9431], ["Ti", 0.6951, 0.2668, 0.4458]]}, "run_times": ["r²SCAN and HSE06 on the channel's crystal in our DFT code (4 atoms): 11 s on 16 vCPUs (Intel Xeon).", "melt, quench and vibrations of the glass with PET-MAD, 6 runs (99 atoms): 926 to 1,402 s each on 4 vCPUs (AMD EPYC, Intel Xeon).", "r²SCAN relaxation of the glass in our DFT code, 6 runs (99 atoms): 269 to 1,143 s each on 16 vCPUs (Intel Xeon).", "levels of the glass in our DFT code, once with HSE06 and twice with dielectric-dependent PBE0, 6 runs (99 atoms): 393 to 760 s each on 16 vCPUs (Intel Xeon).", "melt and quench of the insulator on the channel with PET-MAD, 10 runs (280 atoms): 1,104 to 1,609 s each on 16 vCPUs (AMD EPYC).", "r²SCAN relaxation of the stack in our DFT code, 10 runs (370 atoms): 671 to 1,800 s each on 16 vCPUs (Intel Xeon)."]}